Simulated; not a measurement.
{"formula": "Co3Ga2Al", "space_group": "P4/mmm", "property": "phonon-limited electrical resistivity", "method": {"name": "An attempt at harmonic phonons and their coupling to the electrons by linear response in r²SCAN, without spin–orbit coupling, and then at the Boltzmann equation, whose result our own script scales to the converged plasma energy", "program": "dft", "known_error": "In our tests it gave 0.35 to 1.6 times the measured resistivities of 37 compounds, and typically 0.85 times."}, "notes": ["Ga and Al are ordered here on sites with like surroundings, over which a real sample may mix them at random. The resistivity is the ordered model's. Scattering by disorder is left out, and can far outweigh the phonons', so the disordered alloy's may be many times higher.", "The remaining notes are on the crystal's structure and ground state.", "r²SCAN can give a metal moments that are too large, or that the real one lacks, and can choose the wrong order."], "caution": "Some of these results are doubtful; see the notes after them.", "structure": {"cell": {"a": 2.87, "c": 8.397}, "sites": [["Co", "1a", 0, 0, 0], ["Co", "2g", 0, 0, 0.3331], ["Ga", "2h", 0.5, 0.5, 0.168], ["Al", "1d", 0.5, 0.5, 0.5]], "relaxed_in": "r²SCAN", "starting_structure": "a calculated one from the Open Quantum Materials Database"}, "values": {"resistivity_300K_microohm_cm": null}, "ground_state": {"method": "r²SCAN", "program": "dft", "energy_above_hull_meV_per_atom": 0, "magnetic_order": "antiferromagnetic"}, "notes_on_the_results": {"notes": ["No value is given. The ground state has moments, which a run in PBEsol didn't keep, and this calculation is of the crystal without them.", "The run's numbers follow all the same. They may be far off.", "The DFT code relaxed the crystal again in r²SCAN, where its volume is 1.0% smaller and its cell's proportions change by 2%. Linear response gave its harmonic phonons and their coupling to the electrons, on a mesh that stands for a supercell 11 Å wide. The electrons' smearing of 0.4 eV, with which the phonons were calculated, can hide a weak charge-density wave. For the sums over the Fermi surface, the phonons and their coupling were interpolated onto a much denser mesh.", "By the Boltzmann equation, phonons give a perfect crystal 5.73 μΩ cm at 300 K, as the inverse of its mean conductivity. It is 5.48 in the plane of a and b, and 6.29 along c.", "Carriers, in r²SCAN: a plasma energy of 3.88 eV, 0.37 states per eV per atom at the Fermi level, and a root mean square speed of 0.42 × 10⁶ m/s. The plasma energy is a root mean square over directions. It is 3.98 in the plane of a and b, and 3.66 along c.", "Scattering: λ = 0.08, and λ_tr = 0.08 with each collision counted by how much it turns the current. Half of λ_tr comes from phonons under 25.3 meV. The lifetime, by Drude's formula, is 56.7 fs.", "In μΩ cm, the resistivity is 1207 λ_tr over the square of the plasma energy in eV, times 0.92 for how fully 300 K excites the phonons, and times 0.99 for the rest: the current favours the states that scatter least, and the bands change within kT of the Fermi level. With only the temperature and the phonons' excitation changed, as in Ziman's formula, it rises by 0.389% per K at 300 K, and falls to 0.59 μΩ cm at 77 K, where that formula errs high. Half of the resistivity at 77 K comes from phonons under 22.2 meV.", "The mean free path, weighted by the current, is 44.7 nm. A square wire 8 nm wide along a, the best of three directions at right angles, would have 35.9 μΩ cm, if its walls scatter every electron diffusely. Wires in other directions may differ: in our two tests on cubic metals, they gave up to 7% more in NiAl, and about twice as much in ReO₃.", "By Drude's formula, the resistivity is scaled from the plasma energy on the Fermi surface's mesh to the converged one. The mean free path isn't scaled, and its change with the mesh isn't given. With an eighth of the points on the mesh for the Fermi surface, the resistivity comes out within 1%, and the wire's differs by under 1%. The full mesh's density of states is within 3% of the converged one. The phonons' own mesh wasn't refined. At q = (0, 0, 0.5), q = (0.5, 0, 0.5) and q = (0.5, 0.5, 0.5) in the reciprocal axes of the cell that is given, where a distortion would double the primitive cell, the phonons are merely interpolated, so an instability there could be missed."]}, "run_times": {"this_property": ["r²SCAN single point, 2 runs (6 atoms): 6 s (128 k-points) and 17 s (1,152 k-points) on 4 vCPUs (Intel Xeon).", "r²SCAN relaxation (6 atoms, 486 k-points, 6 steps): 21 s on 4 vCPUs (Intel Xeon).", "r²SCAN DFPT electron–phonon coupling with its ground state, Boltzmann resistivity and Eliashberg equations (6 atoms, 432 k-points, 16-point q-mesh, 8,192-point fine k- and q-mesh): 40 min on 16 vCPUs (Intel Xeon).", "Together these used 11 vCPU-hours."]}}